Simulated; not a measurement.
{"formula": "Sr2ScP2", "space_group": "Ibam", "property": "band gap", "method": {"name": "HSE06, without phonons or spin–orbit coupling", "program": "dft", "known_error": "In our tests HSE06 closed several narrow gaps, of up to 0.3 eV, and an optical one of 0.75 eV. A zero can also be false where the real crystal has a lower symmetry."}, "notes": ["The run keeps the crystal's symmetry, so it could miss a gap that needs orbitals or charges to order.", "The remaining notes are on the crystal's structure and ground state.", "r²SCAN+rVV10 can give a metal moments that are too large, or that the real one lacks, and can choose the wrong order."], "structure": {"cell": {"a": 7.147, "b": 12.171, "c": 6.272}, "sites": [["Sr", "8j", 0.1544, 0.3518, 0], ["Sc", "4a", 0, 0, 0.25], ["P", "8j", 0.2289, 0.1076, 0]], "relaxed_in": "r²SCAN+rVV10", "starting_structure": "a calculated one from the Alexandria database"}, "values": {"band_gap_eV": 0.0, "sizes_of_the_largest_moments_within_atomic_spheres_μB": {"Sc": 0.43}}, "ground_state": {"method": "r²SCAN+rVV10", "program": "dft", "energy_above_hull_meV_per_atom": 93, "band_gap_eV": 0.0, "magnetic_order": "antiferromagnetic"}, "notes_on_the_results": {"notes": ["The valence and conduction bands overlap, by at least 0.18 eV."]}, "run_times": {"this_property": ["HSE06 single point with band energies (20 atoms, 32 k-points, bands at 5 k-points, spin-polarised): 43 s on 32 vCPUs (AMD EPYC)."]}}